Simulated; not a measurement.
{"formula": "BaCa2Ag2", "space_group": "P2_1/m", "property": "orbital make-up of the electronic states", "method": {"name": "r²SCAN, with Löwdin's projections of the states", "program": "our DFT code", "known_error": "In our tests on 61 crystals, our DFT code and VASP agreed within 0.05 eV on a centre and 1 point on a share nine times in ten, but another choice of orbitals often changes a share by 10 to 60% of itself, and typically moves a centre by 0.1 eV, or by 0.3 for an early metal's d and 0.7 for a metal's p."}, "notes": ["Our DFT code projects the states on free atoms' orbitals, made orthogonal by Löwdin's method, and our own script averages over energy, so counts and shares are approximate.", "A shell's centre is the mean energy of the middle 80% of its filled states, over all its element's atoms, and its marks are the means around their 10% and 90% points. Its count includes its share of the bonds, so a formally empty shell has one too.", "Energies are from the Fermi level, and states are counted down to −12 eV, or −17 for Ba 5p. A shell may have gaps between its marks, so its centre is a mean and needn't be a level. Weight in a distant band can pull a mark far out, and the centre too.", "Densities of states are of both spins, and are converged to about 5%, except beside narrow peaks and in dips. Those at the Fermi level are averaged over about 0.1 eV, so beside a steep edge they take in its tail.", "The rest of the states lies in shells that aren't named, such as most elements' outer s, or in no orbital, as between the atoms. Most metals' empty p shells aren't projected on, so their neighbours' counts and shares take in part of that weight.", "The empty d shells of Ba and Ca are projected on for the shares, and not for the counts.", "The d shells of Ba and Ca are wide enough to take in part of the neighbours' states, so their weight at the Fermi level can be too high.", "These states are calculated without spin–orbit coupling, which would split Ba 5p."], "structure": {"cell": {"a": 5.721, "b": 5.061, "c": 12.022, "beta": 102.72}, "sites": [["Ba", "2e", 0.2537, 0.25, 0.2314], ["Ca", "2e", 0.308, 0.25, 0.8898], ["Ca", "2e", 0.7718, 0.25, 0.5122], ["Ag", "2e", 0.3294, 0.25, 0.6337], ["Ag", "2e", 0.8566, 0.25, 0.9844]], "relaxed_in": "r²SCAN", "starting_structure": "a calculated one from the Alexandria database"}, "values": {"filled_shells": {"Ba 5p": {"electrons_per_atom": 6.0, "centre_eV": -14.45, "lower_mark_eV": -14.5, "upper_mark_eV": -14.4}, "Ag 4d": {"electrons_per_atom": 9.9, "centre_eV": -5.11, "lower_mark_eV": -5.5, "upper_mark_eV": -4.8}}, "states_at_the_fermi_level_per_eV_per_atom": 0.7, "mean_states_per_eV_per_atom_in_ranges_from_the_fermi_level": {"−1.5 to 0 eV": 0.52, "−0.3 to 0 eV": 0.55, "0 to 0.3 eV": 0.93, "0 to 1.5 eV": 0.89}, "shares_at_the_fermi_level_percent": {"Ca 3d": 31, "Ba 5d": 29, "Ag 4d": 1, "the rest": 39}, "states_at_the_fermi_level_per_eV_per_atom_of_its_element": {"Ba 5d": 1.01, "Ca 3d": 0.55, "Ag 4d": 0.022}}, "ground_state": {"method": "r²SCAN", "program": "our DFT code", "energy_above_hull_meV_per_atom": 51, "magnetic_order": "none"}, "notes_on_the_results": {"notes": ["Within 1.5 eV of the Fermi level the density of states, per eV and atom and averaged over about 0.1 eV, is highest (1.32) at +0.85 eV. It stays above half of that from −0.03 to +1.03 eV. Within 1.5 eV of the Fermi level it is lowest (0.24) at the lower end of that range."]}, "run_times": {"this_property": ["Our DFT code, r²SCAN single point with density of states, 2 runs (10 atoms, 147 k-points, 936-point k-mesh for the density of states): 68 to 72 s each on 16 vCPUs (Intel Xeon).", "Of these, the runs added for the analysis of the shells (methods run: r²SCAN) used 18 vCPU-minutes.", "Of these, the runs added for the analysis of the Fermi level (methods run: r²SCAN) used 19 vCPU-minutes.", "A calculation may also rest on runs that weren't added for it."]}}